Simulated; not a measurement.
{"formula": "Ag5BrCl5", "space_group": "C2/m", "property": "plasma frequency and Fermi velocity", "method": {"name": "r²SCAN", "program": "The DFT code and BoltzTraP2 26.3.1", "known_error": "In our tests on 28 metals, its plasma frequencies missed the measured ones by 13% in the median and were mostly too high, most of all in the magnets Fe and FeSn, at 1.7 and 2.6 times the measured."}, "notes": ["BoltzTraP2 interpolated the bands from 614 irreducible k-points. The sums over the Fermi surface are at 300 K, without spin–orbit coupling. The plasma frequency is Drude's, unscreened. All electrons are taken to have one mean free path λ, which isn't calculated. Correlations that make electrons heavier are left out."], "caution": "The crystal's structure or ground state is in some doubt; see the notes after the results.", "values": {"plasma_frequency_eV": 1.98, "rms_fermi_velocity_1e5_m_per_s": 3.13, "resistivity_times_mean_free_path_1e-16_ohm_m2": 40.6, "lowest_plasma_frequency_eV": 0.28, "highest_plasma_frequency_eV": 3.14, "resistivity_times_mean_free_path_along_best_axis_1e-16_ohm_m2": 16.3, "resistivity_times_mean_free_path_along_worst_axis_1e-16_ohm_m2": null}, "structure": {"cell": {"a": 12.112, "b": 5.395, "c": 7.861, "beta": 103.03}, "sites": [["Ag", "2a", 0, 0, 0], ["Ag", "4i", 0.3326, 0, 0.6501], ["Ag", "4i", 0.3335, 0, 0.1863], ["Br", "2b", 0, 0.5, 0], ["Cl", "2d", 0, 0.5, 0.5], ["Cl", "4i", 0.1624, 0, 0.3344], ["Cl", "4i", 0.1753, 0, 0.8367]], "relaxed_in": "r²SCAN", "starting_structure": "a calculated one from the Alexandria database"}, "ground_state": {"method": "r²SCAN", "program": "dft", "energy_above_hull_meV_per_atom": 9, "magnetic_order": "none"}, "notes_on_the_results": {"notes": ["The plasma frequency is 3.14 eV along b, 1.34 along [10−1] and 0.28 at 25° from [101], with a root mean square of 1.98. On their own k-mesh, these sums have 0.35 states per eV and atom at the Fermi level.", "The resistivity times λ is 16.3 × 10⁻¹⁶ Ω m² along b, 84.4 along [10−1] and 1800 at 25° from [101], with a harmonic mean of 40.6. A product of over 999 isn't given as a value, since it is only rough, and the k-mesh's noise can make it far too low.", "The remaining notes are on the crystal's structure and ground state.", "The ground state's Fermi level lies about 0.3 eV below a gap of about 1.7 eV, with 1 hole between them for every 11 atoms.", "By the formula's charges, there are holes on its Ag or its anions, which r²SCAN may spread too far. So the real crystal may have moments or a gap, as most other salts with such holes do in our calculations."]}, "run_times": {"this_property": ["r²SCAN single point with band energies, 5 runs (11 atoms, 192 k-points): from 13 s (bands at 86 k-points) to 43 s (bands at 614 k-points) on 16 vCPUs (Intel Xeon), summing to 2.0 min.", "BoltzTraP2, band interpolation and Boltzmann transport, 3 runs (11 atoms, 5 bands): from 3 s (86 irreducible k-points) to 3 s (614 irreducible k-points) on 4 vCPUs (Intel Xeon), summing to 9 s.", "Together these used 32 vCPU-minutes."]}}